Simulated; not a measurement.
{"material": "amorphous Hf₀.₇Al₀.₃O₁.₈₅ on monolayer MoS₂", "family": "amorphous insulators on monolayer channels", "design": {"channel": "MoS2", "host": "Hf", "guest": "Al", "share": 0.3, "nitrogen": 0}, "what": "one periodic stack of amorphous Hf₀.₇Al₀.₃O₁.₈₅ and monolayer MoS₂, with two interfaces", "formula": "Al12Hf28Mo12H8O78S24", "method": "A stack is periodic, with one perfect trigonal prismatic sheet of 12 formula units between the two faces of a film of the insulator. The film was melted and quenched alone by the learned potential PET-MAD, with every mass set to 25 u, and four hydrogens on each face, which extra anions balance (two H₂O in an oxide). Restraints kept it within 21 Å, the anions apart, and each hydrogen on an anion near its face. That potential, with D3's dispersion, laid the sheet on the film and set the stack's height. Then r²SCAN+rVV10 relaxed its atoms for up to about eight steps at Γ, and r²SCAN at one other k-point lined up the sheet and the film's middle by the potentials at their atoms. The insulator's edges are medians over 6 cells of the glass alone, which PET-MAD quenched and r²SCAN relaxed. They are from PBE0 with 1/ε∞ of exact exchange, in one snapshot of PET-MAD's zero-point and 300 K vibrations. The sheet is cut from the 2H crystal, as r²SCAN+rVV10 relaxes that. Its edges are the free sheet's in HSE06, each moved as spin–orbit coupling moves r²SCAN's. The code is our DFT code, but for the crystal, the spin–orbit shifts and the glass's ε∞, which are VASP's.", "check_against_measurements": {"summary": "This method failed its check, against 20 barriers for holes by photoemission on MoS₂ and WS₂ of one or more layers. A change of insulator was 1.31 eV off (root mean square), where 0.5 was allowed and predicting no change gives 1.28. The values were 1.0 eV off, and the worst, one each of TiO₂ and ZnO, 2.5 eV. Three changes of channel on silica were 0.95 eV off, against 0.57. Six conduction edges by internal photoemission were from 0.4 eV too low to 1.4 eV too high. These figures are from before hydrogen was tethered to the anions in the melt. The channel's gap, which the barrier for electrons subtracts, is unchecked, as are the density, the permittivity and the bonds.", "properties": {}}, "caveats": ["The barriers rest on the dipoles of the film's faces, which the potential and the assumed amount of hydrogen set, and the standard errors leave that out. The potential feels no long-range field, and nothing keeps a film unpolarised. So a stack's barriers are for the film's middle, between faces whose own can differ by 2 eV. An insulator that is grown on a sheet may meet it quite differently, and its screening of the sheet's gap isn't included.", "A stack has a gap if r²SCAN gives it over 0.3 eV at its one k-point. The others are averaged in, and the mean is unsound if they are the majority.", "By our own rule, a cell is partly crystallised if its cations' strongest Bragg peak is over half a perfect crystal's. Glassy ones have 0.15 to 0.4 of it, and some lie between.", "The hybrid's gaps of these glasses can miss those of real films by about 2 eV either way. Silica's is 9.9 eV against a measured 8.9 (Afanas'ev and Stesmans, 2000).", "The quick quench leaves defects in some films, such as molecules of water, or silicon with under four anions."], "against_photoemission": "This very pair wasn't compared. In the check's Hf₀.₆₄Al₀.₃₆O₁.₈₂ on multilayer MoS₂, the barrier for holes is 0.34 eV below one group's measured value. This design may miss by another amount.", "this_stack": {"electron_barrier_ev": 2.429, "hole_barrier_ev": 1.857, "r2scan_gap_at_one_k_point_ev": 2.107}, "mean_of_all_stacks": {"electron_barrier_ev": 2.3, "hole_barrier_ev": 1.988, "percent_with_a_gap": 100.0}, "partly_crystallised": false, "strongest_bragg_peak_of_the_cations": 0.316, "closest_pair_across_without_hydrogen": {"atoms": "S–O", "angstrom": 3.0}, "hydrogens_on_no_anion": 0, "oxygens_with_two_or_more_hydrogens": 0, "quench_ps": 14.1, "structure_from_learned_potential": {"lattice_angstrom": [[11.0, 0.0, 0.0], [-5.5, 9.526, 0.0], [0.0, 0.0, 23.553]], "sites_fractional": [["Mo", 0.1672, 0.6635, 0.058], ["S", 0.8337, 0.3288, 0.9919], ["S", 0.834, 0.3299, 0.1241], ["Mo", 0.3336, 0.9959, 0.0585], ["S", 0.0008, 0.6627, 0.9918], ["S", 0.0002, 0.6624, 0.1242], ["Mo", 0.1657, 0.1613, 0.0583], ["S", 0.8345, 0.8295, 0.9919], ["S", 0.8341, 0.8293, 0.1239], ["Mo", 0.3341, 0.4971, 0.0578], ["S", 1.0, 0.1625, 0.9922], ["S", 0.0, 0.1632, 0.1242], ["Mo", 0.5007, 0.8308, 0.058], ["S", 0.1669, 0.4967, 0.9919], ["S", 0.168, 0.4968, 0.1231], ["Mo", 0.502, 0.3291, 0.0577], ["S", 0.1671, 0.9955, 0.9922], ["S", 0.1662, 0.9953, 0.1243], ["Mo", 0.6689, 0.6631, 0.0577], ["S", 0.3318, 0.3294, 0.9931], ["S", 0.3357, 0.3294, 0.123], ["Mo", 0.833, 0.9956, 0.0581], ["S", 0.5016, 0.6641, 0.992], ["S", 0.5019, 0.6633, 0.123], ["Mo", 0.6671, 0.1626, 0.0584], ["S", 0.3339, 0.8301, 0.9922], ["S", 0.3338, 0.8297, 0.1244], ["Mo", 0.8344, 0.4958, 0.0578], ["S", 0.5006, 0.1611, 0.9922], ["S", 0.5006, 0.1631, 0.1245], ["Mo", 0.0003, 0.8287, 0.058], ["S", 0.6683, 0.4964, 0.9916], ["S", 0.668, 0.4962, 0.1238], ["Mo", 1.0, 0.3292, 0.0579], ["S", 0.6666, 0.9967, 0.9923], ["S", 0.6667, 0.9965, 0.1243], ["O", 0.246, 0.0128, 0.3701], ["Al", 0.1946, 0.5808, 0.7057], ["O", 0.3047, 0.6206, 0.6419], ["O", 0.4531, 0.8749, 0.4063], ["Hf", 0.3332, 0.9556, 0.438], ["O", 0.8679, 0.3528, 0.8208], ["O", 0.7024, 0.4154, 0.4341], ["Hf", 0.5177, 0.7201, 0.7696], ["O", 0.6544, 0.9504, 0.3395], ["Hf", 0.6435, 0.1834, 0.6601], ["O", 0.5037, 0.2783, 0.5352], ["O", 0.5444, 0.131, 0.4472], ["Al", 0.4249, 0.8065, 0.6443], ["O", 0.0693, 0.3587, 0.397], ["O", 0.0309, 0.7911, 0.6007], ["Hf", 0.744, 0.0317, 0.5612], ["O", 0.6327, 0.6468, 0.4734], ["O", 0.9656, 0.1194, 0.5421], ["Al", 0.1652, 0.8414, 0.6556], ["O", 0.2967, 0.9543, 0.7913], ["O", 0.4948, 0.4301, 0.2661], ["O", 0.6335, 0.9056, 0.486], ["O", 0.1441, 0.3543, 0.8395], ["O", 0.2195, 0.0897, 0.5892], ["Hf", 0.6237, 0.5439, 0.4045], ["O", 0.7773, 0.2216, 0.3686], ["Al", 0.1786, 0.0086, 0.7706], ["O", 0.0898, 0.406, 0.5015], ["Hf", 0.8947, 0.7651, 0.3199], ["O", 0.1026, 0.6204, 0.5619], ["O", 0.8274, 0.5027, 0.5475], ["O", 0.6299, 0.6652, 0.7114], ["O", 0.4659, 0.5204, 0.8092], ["O", 0.104, 0.6704, 0.6846], ["O", 0.3266, 0.6319, 0.5042], ["O", 0.2348, 0.2708, 0.3337], ["O", 0.8505, 0.0343, 0.4204], ["O", 0.522, 0.8551, 0.8274], ["O", 0.3865, 0.9077, 0.516], ["O", 0.1314, 0.0898, 0.8322], ["O", 0.4371, 0.3875, 0.4262], ["Hf", 0.3382, 0.2766, 0.4915], ["O", 0.9841, 0.8843, 0.7705], ["Hf", 0.0041, 0.6744, 0.5068], ["O", 0.8153, 0.9967, 0.8823], ["O", 0.2252, 0.346, 0.2358], ["Hf", 0.6859, 0.3084, 0.5054], ["O", 0.951, 0.1697, 0.7615], ["Hf", 0.6427, 0.4891, 0.6997], ["O", 0.3074, 0.1123, 0.26], ["O", 0.7896, 0.1225, 0.6407], ["Al", 0.5803, 0.607, 0.2744], ["O", 0.7903, 0.8707, 0.5583], ["O", 0.3238, 0.8388, 0.3014], ["O", 0.6491, 0.4126, 0.7732], ["O", 0.7884, 0.5496, 0.3384], ["Al", 0.0078, 0.341, 0.7978], ["Hf", 0.4827, 0.9837, 0.7853], ["O", 0.6143, 0.1328, 0.5714], ["O", 0.9724, 0.2658, 0.2885], ["O", 0.4999, 0.8758, 0.7114], ["Al", 0.1524, 0.6857, 0.2928], ["O", 0.9951, 0.9954, 0.3343], ["O", 0.7507, 0.8808, 0.7683], ["Hf", 0.4647, 0.7718, 0.3361], ["Al", 0.7009, 0.2962, 0.7992], ["O", 0.288, 0.0656, 0.4915], ["Hf", 0.9941, 0.2174, 0.4646], ["O", 0.7919, 0.1891, 0.4914], ["Hf", 0.9398, 0.5518, 0.6256], ["O", 0.56, 0.6457, 0.3472], ["Hf", 0.6596, 0.0493, 0.4184], ["O", 0.8406, 0.6462, 0.6754], ["O", 0.2977, 0.3816, 0.5462], ["O", 0.3178, 0.6299, 0.7578], ["O", 0.0476, 0.5526, 0.3401], ["O", 0.3269, 0.8885, 0.6244], ["O", 0.5648, 0.1602, 0.8422], ["O", 0.169, 0.7517, 0.4469], ["O", 0.9372, 0.9884, 0.6554], ["O", 0.8263, 0.7571, 0.3986], ["Al", 0.1555, 0.112, 0.3726], ["O", 0.2944, 0.5945, 0.3669], ["Hf", 0.8615, 0.0749, 0.3176], ["O", 0.4148, 0.2785, 0.8748], ["Hf", 0.2979, 0.2096, 0.664], ["Hf", 0.7892, 0.8378, 0.4701], ["Hf", 0.1552, 0.4052, 0.3153], ["O", 0.749, 0.3869, 0.6582], ["O", 0.0836, 0.802, 0.2855], ["Al", 0.2566, 0.9626, 0.2979], ["O", 0.1805, 0.9831, 0.6941], ["Hf", 0.2001, 0.4804, 0.5745], ["O", 0.7588, 0.7241, 0.261], ["Hf", 0.3924, 0.0603, 0.5663], ["Al", 0.4633, 0.8012, 0.5194], ["O", 0.4531, 0.1529, 0.6488], ["Hf", 0.2858, 0.3034, 0.8234], ["Hf", 0.0034, 0.9604, 0.5772], ["O", 0.9699, 0.8433, 0.4998], ["O", 0.9627, 0.5155, 0.4491], ["O", 0.0073, 0.4013, 0.623], ["O", 0.1798, 0.5658, 0.2528], ["Hf", 0.8571, 0.4303, 0.3764], ["Hf", 0.9232, 0.0147, 0.8144], ["O", 0.4639, 0.396, 0.6613], ["O", 0.8227, 0.9982, 0.2418], ["O", 0.0611, 0.4146, 0.7285], ["Al", 0.3325, 0.2807, 0.269], ["O", 0.1666, 0.2871, 0.6457], ["O", 0.6475, 0.1604, 0.744], ["O", 0.1452, 0.1687, 0.4427], ["Hf", 0.1742, 0.5612, 0.4391], ["O", 0.491, 0.7038, 0.2543], ["O", 0.5445, 0.8503, 0.5882], ["O", 0.2838, 0.2096, 0.7499], ["Hf", 0.8432, 0.8224, 0.7075], ["Hf", 0.9862, 0.2378, 0.6768], ["H", 0.213, 0.5648, 0.215], ["H", 0.4836, 0.7286, 0.2157], ["H", 0.1395, 0.282, 0.2162], ["H", 0.7862, 0.8991, 0.2349], ["H", 0.4991, 0.1863, 0.8592], ["H", 0.7145, 0.954, 0.8777], ["H", 0.4202, 0.2866, 0.9154], ["H", 0.5453, 0.5064, 0.8162]]}, "structure_after_r2scan": {"lattice_angstrom": [[11.0, 0.0, 0.0], [-5.5, 9.526, 0.0], [0.0, 0.0, 23.553]], "sites_fractional": [["Mo", 0.23, 0.743, 0.0548], ["S", 0.8961, 0.4089, 0.9884], ["S", 0.8973, 0.4094, 0.1214], ["Mo", 0.3963, 0.0762, 0.0552], ["S", 0.0634, 0.7429, 0.9887], ["S", 0.0634, 0.742, 0.1217], ["Mo", 0.2298, 0.2423, 0.0545], ["S", 0.898, 0.9086, 0.9889], ["S", 0.8965, 0.909, 0.1215], ["Mo", 0.3971, 0.5767, 0.0547], ["S", 0.0621, 0.2412, 0.988], ["S", 0.0618, 0.2415, 0.12], ["Mo", 0.5635, 0.9107, 0.0549], ["S", 0.2301, 0.5764, 0.9882], ["S", 0.2302, 0.5757, 0.1203], ["Mo", 0.5636, 0.4094, 0.0549], ["S", 0.2291, 0.0747, 0.9888], ["S", 0.2299, 0.0768, 0.1214], ["Mo", 0.7309, 0.7428, 0.055], ["S", 0.3965, 0.4108, 0.9891], ["S", 0.3974, 0.4095, 0.1208], ["Mo", 0.8952, 0.0744, 0.0546], ["S", 0.5643, 0.7438, 0.9885], ["S", 0.5638, 0.7436, 0.1208], ["Mo", 0.7302, 0.2427, 0.0554], ["S", 0.3965, 0.9101, 0.9885], ["S", 0.3963, 0.9096, 0.1214], ["Mo", 0.8969, 0.5757, 0.055], ["S", 0.5637, 0.2422, 0.9891], ["S", 0.5631, 0.243, 0.1217], ["Mo", 0.0634, 0.9091, 0.0556], ["S", 0.7306, 0.5762, 0.9885], ["S", 0.7302, 0.5756, 0.1212], ["Mo", 0.0628, 0.4089, 0.0543], ["S", 0.7295, 0.0771, 0.9887], ["S", 0.7298, 0.0759, 0.1215], ["O", 0.2283, 0.9908, 0.3712], ["Al", 0.1743, 0.5546, 0.7054], ["O", 0.2865, 0.5974, 0.6422], ["O", 0.4354, 0.8534, 0.4066], ["Hf", 0.315, 0.933, 0.4391], ["O", 0.845, 0.3251, 0.8224], ["O", 0.6826, 0.3927, 0.4341], ["Hf", 0.4968, 0.6903, 0.7715], ["O", 0.6376, 0.9305, 0.3402], ["Hf", 0.6243, 0.1555, 0.6618], ["O", 0.4846, 0.2557, 0.5364], ["O", 0.5262, 0.1104, 0.4476], ["Al", 0.4061, 0.7835, 0.6449], ["O", 0.0558, 0.3364, 0.3973], ["O", 0.0108, 0.7661, 0.6007], ["Hf", 0.7277, 0.0115, 0.5617], ["O", 0.6161, 0.6262, 0.4744], ["O", 0.9486, 0.0991, 0.5432], ["Al", 0.1444, 0.8148, 0.6556], ["O", 0.2745, 0.9243, 0.7935], ["O", 0.489, 0.4071, 0.2752], ["O", 0.6161, 0.8846, 0.4859], ["O", 0.1255, 0.333, 0.8392], ["O", 0.2017, 0.0644, 0.5908], ["Hf", 0.6042, 0.5209, 0.406], ["O", 0.7606, 0.2011, 0.3691], ["Al", 0.1571, 0.9799, 0.7724], ["O", 0.0677, 0.3876, 0.5007], ["Hf", 0.8784, 0.7461, 0.3208], ["O", 0.0835, 0.5992, 0.562], ["O", 0.8084, 0.4777, 0.5481], ["O", 0.6096, 0.6364, 0.7136], ["O", 0.4436, 0.4897, 0.8105], ["O", 0.0842, 0.6448, 0.6846], ["O", 0.3085, 0.6117, 0.5037], ["O", 0.2181, 0.248, 0.3349], ["O", 0.8341, 0.0155, 0.4203], ["O", 0.5013, 0.8274, 0.8284], ["O", 0.3716, 0.8866, 0.5161], ["O", 0.1078, 0.0621, 0.8342], ["O", 0.4182, 0.3668, 0.4288], ["Hf", 0.3181, 0.2529, 0.4936], ["O", 0.9625, 0.8593, 0.7716], ["Hf", 0.9837, 0.6519, 0.5073], ["O", 0.7838, 0.9611, 0.8819], ["O", 0.2285, 0.336, 0.238], ["Hf", 0.6651, 0.2839, 0.5059], ["O", 0.9303, 0.1452, 0.7632], ["Hf", 0.6251, 0.4623, 0.7009], ["O", 0.2964, 0.0924, 0.2621], ["O", 0.7712, 0.0982, 0.6415], ["Al", 0.565, 0.5853, 0.2774], ["O", 0.7728, 0.8505, 0.5579], ["O", 0.3081, 0.8174, 0.3018], ["O", 0.6286, 0.3889, 0.7758], ["O", 0.772, 0.5311, 0.3386], ["Al", 0.9863, 0.3166, 0.7987], ["Hf", 0.4612, 0.9562, 0.7868], ["O", 0.5974, 0.1116, 0.5717], ["O", 0.9576, 0.2486, 0.2895], ["O", 0.4795, 0.8535, 0.7122], ["Al", 0.136, 0.664, 0.2953], ["O", 0.9776, 0.9754, 0.3352], ["O", 0.7297, 0.8567, 0.7678], ["Hf", 0.4495, 0.7517, 0.3365], ["Al", 0.6774, 0.2693, 0.8012], ["O", 0.2697, 0.0423, 0.4926], ["Hf", 0.978, 0.1976, 0.4658], ["O", 0.7745, 0.1677, 0.4918], ["Hf", 0.919, 0.5256, 0.6261], ["O", 0.5438, 0.6272, 0.3495], ["Hf", 0.6414, 0.0282, 0.4188], ["O", 0.8215, 0.6202, 0.6757], ["O", 0.2675, 0.3527, 0.5473], ["O", 0.2992, 0.6042, 0.7571], ["O", 0.0324, 0.5324, 0.3434], ["O", 0.3055, 0.8615, 0.6238], ["O", 0.5416, 0.1334, 0.8444], ["O", 0.1504, 0.7301, 0.4484], ["O", 0.9144, 0.9577, 0.6557], ["O", 0.8108, 0.7362, 0.3996], ["Al", 0.1376, 0.0896, 0.3739], ["O", 0.2772, 0.5749, 0.366], ["Hf", 0.8457, 0.0582, 0.3191], ["O", 0.3877, 0.2514, 0.8798], ["Hf", 0.2797, 0.179, 0.6673], ["Hf", 0.7723, 0.8173, 0.47], ["Hf", 0.1402, 0.3837, 0.3156], ["O", 0.7311, 0.3591, 0.6601], ["O", 0.0678, 0.7807, 0.2881], ["Al", 0.241, 0.9407, 0.2992], ["O", 0.1597, 0.954, 0.6958], ["Hf", 0.1817, 0.4659, 0.5722], ["O", 0.7414, 0.7078, 0.2627], ["Hf", 0.3745, 0.0361, 0.5672], ["Al", 0.4472, 0.7798, 0.5197], ["O", 0.4342, 0.1225, 0.6501], ["Hf", 0.2606, 0.2728, 0.8253], ["Hf", 0.9852, 0.9368, 0.5779], ["O", 0.9516, 0.8215, 0.5005], ["O", 0.9419, 0.4946, 0.4487], ["O", 0.9944, 0.3796, 0.6234], ["O", 0.1562, 0.5434, 0.2528], ["Hf", 0.8366, 0.4098, 0.3764], ["Hf", 0.8989, 0.9869, 0.8152], ["O", 0.4471, 0.3655, 0.663], ["O", 0.8033, 0.979, 0.2435], ["O", 0.0381, 0.391, 0.7295], ["Al", 0.3239, 0.2606, 0.273], ["O", 0.1458, 0.2509, 0.6534], ["O", 0.6246, 0.1354, 0.7459], ["O", 0.1273, 0.1458, 0.4439], ["Hf", 0.1536, 0.5399, 0.4375], ["O", 0.4673, 0.6717, 0.2548], ["O", 0.5267, 0.8286, 0.5889], ["O", 0.2677, 0.1779, 0.7533], ["Hf", 0.8223, 0.7953, 0.7083], ["Hf", 0.9674, 0.2143, 0.6782], ["H", 0.2047, 0.5585, 0.2171], ["H", 0.4731, 0.7048, 0.2163], ["H", 0.1688, 0.2991, 0.2051], ["H", 0.7671, 0.8792, 0.2381], ["H", 0.4755, 0.1567, 0.8628], ["H", 0.6832, 0.9194, 0.876], ["H", 0.4514, 0.3237, 0.9052], ["H", 0.5219, 0.4713, 0.8119]]}, "definitions": "The barrier for holes is the channel's valence edge less the insulator's, and that for electrons is the insulator's conduction edge less the channel's. By our own rule, the glass's valence edge passes over one filled level for every 20 anions, which in oxides usually puts it 0.2 to 0.7 eV under the highest, and with nitrogen can put it further. Its conduction edge passes over up to as many empty levels that are spread over fewer than ten atoms.", "run_times": ["r²SCAN and HSE06 on the channel in our DFT code, 2 runs (3 to 12 atoms): 8 to 30 s each on 16 vCPUs (AMD EPYC, Intel Xeon).", "melt, quench and vibrations of the glass with PET-MAD, 6 runs (114 atoms): 2,317 to 2,909 s each on 4 vCPUs (AMD EPYC).", "r²SCAN relaxation of the glass in our DFT code, 6 runs (114 atoms): 196 to 564 s each on 16 vCPUs (AMD EPYC, Intel Xeon).", "levels of the glass in our DFT code, once with HSE06 and twice with dielectric-dependent PBE0, 6 runs (114 atoms): 466 to 752 s each on 16 vCPUs (AMD EPYC).", "melt and quench of the film with PET-MAD, 16 runs (126 atoms): 945 to 2,497 s each on 4 vCPUs (AMD EPYC, Intel Xeon).", "relaxation of the sheet on the film with PET-MAD and D3, 16 runs (162 atoms): 515 to 1,182 s each on 4 vCPUs (AMD EPYC).", "r²SCAN+rVV10 relaxation of the stack in our DFT code, 16 runs (162 atoms): 81 to 171 s each on 16 vCPUs (AMD EPYC, Intel Xeon)."]}